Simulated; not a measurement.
{"formula": "LaInGeS4", "space_group": "P2_1", "property": "point defect", "of": {"defect": "Zr on La's site"}, "method": {"name": "DD-RSH-CAM supercell at one k-point, with the atoms held where r²SCAN+rVV10 left them after a search in PBEsol, and corrected for its size", "program": "VASP 6.6.1, with our DFT code for the band gap and the permittivities, and pydefect 0.10.1 for the correction", "known_error": "Seventeen donors' levels were 0.19 eV from measured ones on average, but the six deeper than 0.1 eV were 0.4 off and the worst 1.7."}, "notes": ["Charges from +1 to −1 were calculated, in a supercell of 56 atoms whose images lie 11.3 Å apart. There, at one mean-value k-point, away from Γ, VASP relaxed twelve defect structures with PBEsol, and then, with r²SCAN+rVV10, the best at each charge that the defect held. A relaxation stops, often at its first step in the second functional, once it is predicted to gain under 4 meV more in the first or 8 meV in the second, and that gain is counted. One that runs out of steps may have up to 50 meV left. The size correction (after Kumagai and Oba) uses a static permittivity of 15.1 to 19.4 by axis.", "VASP then ran DD-RSH-CAM on four of the defect's structures and on the perfect cell, with the atoms held. Those are the states that were stable in r²SCAN or might become so, with any other spin that lay lowest in PBEsol but that neither of the two could hold, and the hybrid hasn't tested any other charge. The valence-band top is the perfect cell's highest level, moved by r²SCAN's step from its k-point to the true top, and the gap of 2.5 eV is DD-RSH-CAM's by our DFT code. DD-RSH-CAM's share of exact exchange falls from 100% at short range to 16% at long range, which is the inverse of the crystal's electronic permittivity, and is half way between at 0.4 Å.", "Each charge's spin was chosen at a k-point that splits degenerate levels, and in PBEsol unless another came close there, so a higher one may be the true one. Only the nearest neighbours are listed, so longer bonds may be left out.", "The remaining notes are on the crystal's structure and ground state.", "The gap in r²SCAN+rVV10 is typically 20 to 30% too narrow, by our tests."], "caution": "Some of these results are doubtful; see the notes after them.", "values": {"host_band_gap_eV": 2.46, "stable_charges": [1, -1], "further_charges_may_be_stable": true, "transition_levels": [{"charges": "+1/-1", "above_valence_band_eV": 1.58, "below_conduction_band_eV": 0.88}]}, "structure": {"cell": {"a": 6.658, "b": 6.712, "c": 8.517, "beta": 107.42}, "sites": [["La", "2a", 0.2355, 0, 0.0554], ["In", "2a", 0.2801, 0.0933, 0.5676], ["Ge", "2a", 0.2111, 0.5316, 0.8064], ["S", "2a", 0.0244, 0.2744, 0.2364], ["S", "2a", 0.0147, 0.2599, 0.7778], ["S", "2a", 0.4046, 0.5675, 0.0688], ["S", "2a", 0.4103, 0.5181, 0.6423]], "relaxed_in": "r²SCAN+rVV10", "starting_structure": "a calculated one from the Open Quantum Materials Database"}, "ground_state": {"method": "r²SCAN+rVV10", "program": "our DFT code", "energy_above_hull_meV_per_atom": 126, "magnetic_order": "none"}, "notes_on_the_results": {"notes": ["As the Fermi level rises through the gap, the defect's charge goes from +1 to −1. (+1/−1) lies 1.58 eV above the valence-band top and 0.88 eV below the conduction-band bottom. It takes more than one electron at once, but there the charge 0 lies 0.07 eV higher, so near that a negative U isn't shown.", "Counting from the valence-band top, the study from r²SCAN+rVV10's energies, in HSE06's gap of 2.2 eV, has (+1/−1) at 1.18 eV. That puts (+1/−1) 0.99 eV below HSE06's conduction-band bottom. Not all of that study's levels are settled.", "At a charge of +1, it has 7 S at 2.65 to 2.83 Å and 2 Ge at 3.39 to 3.42 Å, where La had 7 S at 2.93 to 3.10 Å and 2 Ge at 3.52 Å. At a charge of −1, it has 7 S at 2.42 to 2.94 Å and 2 Ge at 3.46 to 3.68 Å, where La had 7 S at 2.93 to 3.10 Å and 2 Ge at 3.52 Å, and one S atom has moved 1.1 Å off its site.", "Where Zr has a partly filled d or f shell, its levels are less sure, since its structures and spins come from semilocal functionals, and a hybrid too can misplace such a shell. Much of the conduction-band bottom lies on La, whose 4f levels r²SCAN+rVV10 misplaces, so the defect's levels are less sure than usual.", "The remaining notes are on the crystal's structure and ground state.", "The crystal's relaxation moved far from the starting structure."]}, "run_times": {"this_property": ["Our DFT code, r²SCAN DFPT permittivity and Born charges with their ground state (14 atoms, 48 k-points, further k-points of its own for the field's response): 34 s on 16 vCPUs (AMD EPYC).", "Our DFT code, RPA@r²SCAN dielectric matrix at one q-point with its ground state (14 atoms, 2 k-points, 1,515 empty bands, 150 eV screening cutoff): 63 s on 16 vCPUs (Intel Xeon).", "Our DFT code, DD-RSH-CAM single point (14 atoms, 24 k-points): 2.5 min on 16 vCPUs (Intel Xeon).", "Our DFT code, DD-RSH-CAM's screened stand-in single point with band energies (14 atoms, 24 k-points, bands at 4 k-points): 2.7 min on 16 vCPUs (AMD EPYC).", "Our DFT code, r²SCAN single point (14 atoms, 24 k-points): 12 s on 4 vCPUs (AMD EPYC).", "Our DFT code, r²SCAN single point (14 atoms, 120 k-points): 12 s on 16 vCPUs (AMD EPYC).", "Our DFT code, r²SCAN single point with band energies, 2 runs (14 atoms, 24 k-points): 17 s (bands at 74 k-points) and 19 s (bands at 85 k-points) on 16 vCPUs (AMD EPYC).", "Our DFT code, r²SCAN single point with band energies (14 atoms, 60 k-points, bands at 4 k-points): 20 s on 4 vCPUs (AMD EPYC).", "Our DFT code, HSE06 single point with band energies (14 atoms, 24 k-points, bands at 4 k-points): 2.7 min on 16 vCPUs (AMD EPYC).", "Our DFT code, r²SCAN DFPT Γ-point phonons, permittivity and Born charges with their ground state (14 atoms, 48 k-points, further k-points of its own for the field's response): 83 s on 16 vCPUs (AMD EPYC).", "pydefect, finite-size charge corrections, 19 runs: 2 to 5 s each on 4 vCPUs, summing to 46 s.", "Its runs, timed or not, include those on the perfect crystal, and the semilocal search for the defect's structures."]}}